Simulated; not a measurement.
{"formula": "YFe4Ga", "space_group": "F-43m", "property": "orbital make-up of the electronic states", "method": {"name": "r²SCAN, with Löwdin's projections of the states", "program": "our DFT code", "known_error": "In our tests on 61 crystals, our DFT code and VASP agreed within 0.05 eV on a centre and 1 point on a share nine times in ten, but another choice of orbitals often changes a share by 10 to 60% of itself, and typically moves a centre by 0.1 eV, or by 0.3 for an early metal's d and 0.7 for a metal's p."}, "notes": ["Our DFT code projects the states on free atoms' orbitals, made orthogonal by Löwdin's method, and our own script averages over energy, so counts and shares are approximate.", "A shell's centre is the mean energy of the middle 80% of its filled states, over all its element's atoms, and its marks are the means around their 10% and 90% points. Its count includes its share of the bonds, so a formally empty shell has one too.", "Energies are from the Fermi level, and states are counted down to −12 eV, or −17 for Y 4d, Ga 4s and Ga 4p. A shell may have gaps between its marks, so its centre is a mean and needn't be a level. Weight in a distant band can pull a mark far out, and the centre too.", "Densities of states are of both spins, and are converged to about 5%, except beside narrow peaks and in dips. Those at the Fermi level are averaged over about 0.1 eV, so beside a steep edge they take in its tail.", "The rest of the states lies in shells that aren't named, such as most elements' outer s, or in no orbital, as between the atoms. Most metals' empty p shells aren't projected on, so their neighbours' counts and shares take in part of that weight.", "The d shell of Y is wide enough to take in part of the neighbours' states, so its weight in the filled states and at the Fermi level can be too high.", "The remaining notes are on the crystal's structure and ground state.", "r²SCAN puts the magnetic metals Cr, Fe and Co too low in energy beside many of their compounds, so one that has been made can seem unstable, most of all where that element is among its competing phases.", "r²SCAN can give a metal moments that are too large, or that the real one lacks, and can choose the wrong order."], "structure": {"cell": {"a": 7.122}, "sites": [["Y", "4a", 0, 0, 0], ["Fe", "16e", 0.6247, 0.6247, 0.6247], ["Ga", "4c", 0.25, 0.25, 0.25]], "relaxed_in": "r²SCAN", "starting_structure": "a calculated one from the Alexandria database"}, "values": {"filled_shells": {"Y 4d": {"electrons_per_atom": 2.5, "centre_eV": -2.48, "lower_mark_eV": -5.7, "upper_mark_eV": -0.5}, "Fe 3d": {"electrons_per_atom": 6.7, "centre_eV": -2.48, "lower_mark_eV": -4.2, "upper_mark_eV": -0.8}, "Ga 4s": {"electrons_per_atom": 1.3, "centre_eV": -6.78, "lower_mark_eV": -8.2, "upper_mark_eV": -2.5}, "Ga 4p": {"electrons_per_atom": 2.6, "centre_eV": -2.99, "lower_mark_eV": -5.3, "upper_mark_eV": -0.5}}, "states_at_the_fermi_level_per_eV_per_atom": 0.67, "mean_states_per_eV_per_atom_in_ranges_from_the_fermi_level": {"−1.5 to 0 eV": 1.06, "−0.3 to 0 eV": 0.59, "0 to 0.3 eV": 0.94, "0 to 1.5 eV": 0.62}, "shares_at_the_fermi_level_percent": {"Fe 3d": 66, "Ga 4p": 11, "Y 4d": 10, "Ga 4s": 1, "the rest": 11}, "states_at_the_fermi_level_per_eV_per_atom_of_its_element": {"Y 4d": 0.42, "Fe 3d": 0.67, "Ga 4s": 0.024, "Ga 4p": 0.44}}, "ground_state": {"method": "r²SCAN", "program": "our DFT code", "energy_above_hull_meV_per_atom": 252, "magnetic_order": "ferromagnetic"}, "notes_on_the_results": {"notes": ["Within 1.5 eV of the Fermi level the density of states, per eV and atom and averaged over about 0.1 eV, is highest (1.36) at −0.90 eV. Within 1.5 eV of the Fermi level it is lowest (0.29) at +0.85 eV."]}, "run_times": {"this_property": ["Our DFT code, r²SCAN single point with density of states (6 atoms, 9×9×9 k-mesh, 16×16×16 k-mesh for the density of states, spin-polarised): 82 s on 4 vCPUs (Intel Xeon)."]}}